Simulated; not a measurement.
{"title": "The binding of Ti–S pairs in Cu", "host": {"structure": "face-centred cubic", "space_group": "Fm-3m (225)", "sites_in_the_supercell": 108, "its_shortest_side_Å": 10.7}, "method": "Plane-wave PAW DFT in VASP 6.6.1, at 0 K and with no zero-point energy, in one periodic supercell of the ideal crystal. The learned potential PET-MAD proposed starts, and r²SCAN relaxed them. PBEsol and RPBE are single points on those structures, scaled to each one's own volume, and might themselves prefer others. All three share r²SCAN's corrections for a denser k-mesh and for elastic images. Relaxations were at a fixed lattice, at 420 eV on a 2×2×2 shifted mesh. The pairs' began shaken, and any symmetry that they nearly ended with was then made exact. The guests' values are from final single points at 500 eV, on a 4×4×4 shifted mesh, with Gaussian smearing of 0.2 eV extrapolated to none. The denser mesh is 6×6×6 shifted, with r²SCAN's density held, so VASP warns of its stress and forces, which aren't used. The potential relaxed 16 placings of the pair, and r²SCAN 3 of those: the nearest few, and the potential's lowest. So a lower form, or a bound one further apart, can have been missed. Sites are compared without the correction for images, with a replaced atom going to the bulk. Alone, Ti was relaxed with spin. No lone moment over 0.15 μB lasted, and the pairs ran without spin. A run with spin began with a few cycles of PBEsol+U, which aren't meant to converge, so that its moments started full. No value has a U.", "definitions": "A binding energy is the total energy of the two lone guests' cells, less that of the pair's cell and the perfect one, so it's positive where they attract. It's corrected for each cell's elastic energy with its periodic images, by point dipoles in an anisotropic continuum, from r²SCAN's stresses and stiffness in all three methods. Each guest is on the site that r²SCAN found lowest for it alone, of those listed as tried, and may shift in a pair. Only the lowest place of each sort is given, and another, such as a second kind of void, can lie within 0.03 eV. The host lacks only the atoms that the guests replace. No further vacancy, antisite or third guest takes part, and nothing precipitates, though any of those may lie far lower. Spins are collinear, with no spin–orbit coupling. A relaxation volume is that by which the free crystal would swell, and a moment is that in the atom's own sphere. A guest's neighbours are the host's atoms up to 0.35 Å beyond its nearest. A lone guest's offset of under 0.1 Å from its site may only be left from a shaken start.", "lab_check": "Pairs of two substitutional guests narrowly missed one of our marks against measurements. For five first-neighbour pairs of In in Cu and Ag, measured by perturbed angular correlation (tabulated by Baumvol et al., Phys. Rev. B 22, 5115), r²SCAN's mean error is 0.032 eV, or 29% of their mean binding, where the mark was 30%. But its mean error in their differences is 78% of the mean difference, where the mark was 70%. The sign is right in those five, and in five of six others of In in Ag (measured by Sternik and Królas). The sixth, In–Mn, attracts in the lab, while r²SCAN finds next to no binding. No other host, and no non-metal guest, was checked.", "known_errors": "The cell's size is probably the largest error. Going from 108 to 256 atoms moved r²SCAN's binding energy of the closest pair by 0.004 eV (2%) for Al–Al in Cu and 0.005 (10%) for Cu–Cu in Al, but by 0.08 (48%) for Ti–O in Al, whose greatest fell by 0.06 (60%). So one of under about 0.1 eV may be the cell's, even where the methods agree. Relaxing at the coarser settings can leave 0.02 eV, which is 20% of a weak binding of 0.1 eV. In five cases, denser meshes moved r²SCAN's by up to 0.024 eV (at most 14% of a case's largest), and the other two methods', with the shared correction, by up to 0.04 (at most 42%). In two, a higher cutoff with harder datasets moved them by up to 0.008 eV (5%). Those tests moved a lone guest's relaxation volume by up to 1.3 Å³ (20%). A harder search with the same potential, from another seed, found no lower pair in 6 of 6 cases. All these tests were in Al or Cu, but for one of the self-consistent mesh in Mo. Halving the smearing moves a binding energy by 0.005 eV on average (5% of a weak one), and by up to 0.025. No second code has repeated these values.", "host's_volume_per_atom_Å³": {"r²SCAN": 11.39, "PBEsol": 11.31, "RPBE": 12.41}, "lone_guests_in_r²SCAN": {"Ti": {"site": "in place of Cu", "neighbours_Å": "12 Cu at 2.57", "off_its_site_Å": 0.0, "Bader_charge": 1.39, "moment_μB": 0.0, "relaxation_volume_Å³": 5.2, "principal_elastic_dipoles_eV": [5.3, 5.3, 5.3]}, "S": {"site": "in place of Cu", "other_sites_tried_eV_above_it": {"between the sites": 2.01}, "neighbours_Å": "2 Cu at 2.53, 1 Cu at 2.54, 2 Cu at 2.55, 2 Cu at 2.56, 2 Cu at 2.58, 1 Cu at 2.59, 2 Cu at 2.60", "off_its_site_Å": 0.05, "Bader_charge": -0.75, "relaxation_volume_Å³": 4.1, "principal_elastic_dipoles_eV": [4.2, 4.2, 4.2]}}, "pairs": [{"distance_Å": 2.4, "binding_energy_eV": {"r²SCAN": 0.359, "PBEsol": 0.335, "RPBE": 0.366}, "of_which_the_corrections_eV": {"for_images": 0.012, "to_the_densest_mesh": -0.026}, "r²SCAN": {"their_sites'_distance_Å": 2.53, "shared_neighbours": 4, "change_in_relaxation_volume_Å³": 0.1, "host's_largest_move_Å": 0.13, "Ti": {"neighbours_Å": "1 Cu at 2.57, 1 Cu at 2.58, 4 Cu at 2.60, 5 Cu at 2.61", "off_its_site_Å": 0.07, "Bader_charge": 1.4}, "S": {"neighbours_Å": "1 Cu at 2.50, 1 Cu at 2.57, 2 Cu at 2.58, 2 Cu at 2.60, 3 Cu at 2.62, 2 Cu at 2.64", "off_its_site_Å": 0.07, "Bader_charge": -0.84}}}, {"distance_Å": 3.35, "binding_energy_eV": {"r²SCAN": -0.147, "PBEsol": -0.131, "RPBE": -0.089}, "of_which_the_corrections_eV": {"for_images": 0.01, "to_the_densest_mesh": -0.013}, "r²SCAN": {"their_sites'_distance_Å": 3.57, "shared_neighbours": 4, "host's_largest_move_Å": 0.08, "Ti": {"neighbours_Å": "4 Cu at 2.56, 4 Cu at 2.58, 4 Cu at 2.60", "off_its_site_Å": 0.02, "Bader_charge": 1.37}, "S": {"neighbours_Å": "4 Cu at 2.43, 4 Cu at 2.59, 4 Cu at 2.74", "off_its_site_Å": 0.24, "Bader_charge": -0.74}}}, {"distance_Å": 4.54, "binding_energy_eV": {"r²SCAN": 0.036, "PBEsol": 0.036, "RPBE": 0.056}, "of_which_the_corrections_eV": {"for_images": 0.009, "to_the_densest_mesh": -0.016}, "r²SCAN": {"their_sites'_distance_Å": 4.37, "shared_neighbours": 2, "change_in_relaxation_volume_Å³": 0.0, "host's_largest_move_Å": 0.06, "Ti": {"neighbours_Å": "2 Cu at 2.55, 1 Cu at 2.56, 6 Cu at 2.57, 3 Cu at 2.58", "off_its_site_Å": 0.03, "Bader_charge": 1.39}, "S": {"neighbours_Å": "2 Cu at 2.46, 1 Cu at 2.49, 2 Cu at 2.51, 2 Cu at 2.57, 3 Cu at 2.63, 2 Cu at 2.66", "off_its_site_Å": 0.14, "Bader_charge": -0.75}}}], "greatest_binding_energy_of_these_eV": {"r²SCAN": 0.359, "PBEsol": 0.335, "RPBE": 0.366}, "the_methods'_agreement": {"the_closest_form": "attracts in r²SCAN, PBEsol and RPBE", "each_method's_lowest_form": "attracts in r²SCAN, PBEsol and RPBE", "methods_that_prefer_another_form_than_r²SCAN's_by_over_0.02_eV": "none"}, "pairing_constant": {"about": "The number of pairs over the product of the lone guests' numbers, all three counted per host atom, in a dilute solution at equilibrium. It's summed over the listed forms that bind, each by its number of orientations, and has no vibrational or magnetic entropy, so it's good only to an order of magnitude at best. It's less sure where a lone guest rattles on its site, as F does in Cu, whose 24 orientations could as well count as one. The guests may not move fast enough to reach it.", "log10_at_100_°C": {"r²SCAN": 5.9, "PBEsol": 5.6, "RPBE": 6.0}, "log10_at_400_°C": {"r²SCAN": 3.8, "PBEsol": 3.6, "RPBE": 3.8}}, "atoms_near_r²SCAN's_lowest_pair_Å": "Ti 0.00 0.00 0.00; S 1.67 -1.72 0.00; Cu -0.07 -3.52 0.00; Cu 3.52 0.06 0.00; Cu 1.76 1.87 0.00; Cu -1.88 -1.76 0.00; Cu 1.74 -3.55 1.82; Cu 1.74 -3.55 -1.82; Cu -0.05 1.85 1.82; Cu -0.05 1.85 -1.82; Cu -1.85 0.05 1.82; Cu -1.85 0.05 -1.82; Cu -0.10 -1.78 1.90; Cu -0.10 -1.78 -1.90; Cu 1.78 0.10 1.90; Cu 1.78 0.10 -1.90; Cu -1.85 1.85 0.00; Cu 3.55 -1.74 1.82; Cu 3.55 -1.74 -1.82; Cu 3.55 -3.55 0.00", "run_times": ["a reference's energy against its size, by r²SCAN in VASP (1 atoms): 138 s on 32 vCPUs (AMD EPYC).", "a reference's energy against its size, by PBEsol in VASP (1 atoms): 50 s on 32 vCPUs (AMD EPYC).", "a reference's energy against its size, by RPBE in VASP (1 atoms): 55 s on 32 vCPUs (AMD EPYC).", "a relaxation by r²SCAN at the quick settings, in VASP, 10 runs (108 to 109 atoms): 539 to 5,120 s each on 32 vCPUs (AMD EPYC, Intel Xeon).", "the strained host, for its stiffness, by r²SCAN in VASP, 6 runs (1 atoms): 391 to 592 s each on 32 vCPUs (AMD EPYC).", "tests of the perfect cell for a distortion and a moment, by r²SCAN in VASP (108 atoms): 4,659 s on 32 vCPUs (AMD EPYC).", "a single point by r²SCAN at the final settings, and on a denser mesh with its density held, in VASP, 9 runs (108 to 109 atoms): 1,331 to 13,963 s each on 32 vCPUs (AMD EPYC, Intel Xeon).", "a search with the learned potential PET-MAD, 5 runs: 45 to 152 s each on 8 vCPUs (AMD EPYC, Intel Xeon).", "a single point by PBEsol at the final settings, in VASP, 6 runs (108 atoms): 366 to 4,098 s each on 32 vCPUs (AMD EPYC, Intel Xeon).", "a single point by RPBE at the final settings, in VASP, 6 runs (108 atoms): 449 to 3,473 s each on 32 vCPUs (AMD EPYC, Intel Xeon)."]}